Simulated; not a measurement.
{"formula": "Ca2RhAg", "space_group": "P4/mmm", "property": "Bader charges", "method": {"name": "r²SCAN, with Bader's analysis of the density", "program": "our DFT code", "known_error": "In our tests on over 100 crystals, our DFT code's and VASP's mean charges of an element differed by 0.01 e in the median, and by about 0.3 e at most, in perchlorates, where our DFT code's match a calculation with all the electrons."}, "notes": ["A Bader charge is not an oxidation state: in a salt it's usually smaller, and in an alloy it also counts how the atoms share the space.", "Our own script averages the atoms' charges, and gives any maximum of the density on a bond between two like atoms of a non-metal or metalloid to those atoms.", "Electrons between the atoms, as in an electride, count as an atom's unless the density has a maximum there."], "caution": "The crystal's structure or ground state is in some doubt; see the notes after the results.", "values": {"mean_charges_e": {"Ca": 1.29, "Rh": -1.58, "Ag": -0.99}, "mean_basin_volumes_Å3": {"Ca": 13.8, "Rh": 29.7, "Ag": 31.4}}, "structure": {"cell": {"a": 3.452, "c": 7.442}, "sites": [["Ca", "2g", 0, 0, 0.2237], ["Rh", "1c", 0.5, 0.5, 0], ["Ag", "1d", 0.5, 0.5, 0.5]], "relaxed_in": "r²SCAN", "starting_structure": "a calculated one from the Alexandria database"}, "ground_state": {"method": "r²SCAN", "program": "our DFT code", "energy_above_hull_meV_per_atom": 24, "magnetic_order": "none"}, "notes_on_the_results": {"notes": ["The remaining notes are on the crystal's structure and ground state.", "Learned potentials relaxed some other structures of this formula and put them higher, and DFT didn't calculate them, so one may still be lower."]}, "run_times": {"this_property": ["Our DFT code, r²SCAN single point with Bader charges (4 atoms, 2,352 k-points): 17 s on 4 vCPUs (AMD EPYC)."]}}